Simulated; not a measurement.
{"material": "Hf0.5Zr0.5O2 with Ge on 3.12% of the cation sites and uncompensated vacancies on 3.12% of the O sites, stress-free", "wanted": "its permittivity, stiffness and piezoelectric constants", "series": ["Hf0.5Zr0.5O2 with 1 Ge on cation sites and n uncompensated anion vacancies, in a cell of 32 formula units, stress-free: the number n changes", "Fluorite oxides with 1 Ge on cation sites and 2 uncompensated anion vacancies, in a cell of 32 formula units, stress-free: the host changes", "Hf0.5Zr0.5O2 with n Ge on cation sites and 2 uncompensated anion vacancies, in a cell of 32 formula units, stress-free: the number n changes"], "method": "Plane-wave PAW DFT in our DFT code, at 0 K, in a neutral periodic cell of 32 formula units, Zr16Hf15GeO62, with a smooth cutoff centred at 570 eV (510 in HSE06). Structures were searched with the learned potential PET-MAD, and relaxed on the forces of r²SCAN+rVV10. The cations are in one fixed quasi-random arrangement. Vacancies and guest anions are on the lowest sites that a search of each stress-free phase found. The search for the tetragonal phase leans against forms in which Hf and Zr lose their eighth bond, so such a form can lie lower. The cell's edges are relaxed and its angles held, but for the monoclinic one. Values in r²SCAN, PBEsol, LDA and HSE06 are each relaxed again in that functional, on its own lattice. Gaps are between the last filled and the first empty level on four k-points that include Γ, after a search for lower electronic states. Optical permittivities and Born charges are by perturbation theory, on k-points that our DFT code refines. The ions' harmonic response, the stiffness and the Berry phases are by finite differences on the k-point (¼, ¼, ¼), and in HSE06 on those four points.", "definitions": "Permittivities are relative and at fixed strain, stiffnesses are at fixed field, and piezoelectric constants are the proper ones. All are those of one domain, with no part from moving walls, hopping defects or a change of phase. Axes 1, 2 and 3 are x, y and z, which lie along or near each cell's a, b and c. In the polar phase a is the long axis, and c points along the polarisation as counted from the fluorite structure. The tetragonal phase has a cell like the fluorite's, and its fourfold axis is that of its largest shift, which is usually a. d33f is along c, with the plane across it clamped. A mean is a third of the trace. The effective polar frequency is that at which one vibration with all the Born charges' strength would give the ions' part of the permittivity. The shifts are means along axis 3, for a field or a strain along it, and linearity is tested only there. Coordinations are Hoppe's effective ones.", "known_errors": ["Mean errors of r²SCAN+rVV10 against measurements at room temperature, with marks that were set beforehand: monoclinic and polar fluorites' static permittivity, 17% on 4 values (mark 25%); bulk yttria-stabilised zirconia's static permittivity, 21% on 4 values (mark 20%) and 44% on 1 change with doping, which misses; doped tetragonal and cubic films' static permittivity, 41% on 6 values (mark 25%), which misses; yttria-stabilised zirconia's optical permittivity, 9% on 1 value (mark 10%).", "For HfO2 and its alloys alone, the sizes were off by these amounts: static permittivity −31 to +145% (8 values).", "For ZrO2 and its alloys alone, the sizes were off by these amounts: static permittivity −11 to +27% (6 values); optical permittivity +9% (1 value).", "Laboratories differ by up to about half on these permittivities. Stiffnesses, piezoelectric constants, strained films and uncompensated vacancies weren't checked against measurements.", "Against denser k-meshes, in one or two doped cells, the semilocal permittivities, stiffnesses and e33 moved by 0.2% at most, and the shears' e by under 2%, but the one k-point splits tetragonal HfO2's two equal principal values by up to 6%.", "In 16 polar cells VASP, along our DFT code's patterns of shifts, differed on average by 2.9% in the ions' part of ε33, 3.7% in e33 and 0.6% in C33.", "In 3 doped hafnias, the standard deviation between two or three quasi-random arrangements was 0 to 2% in the monoclinic phase's mean static permittivity, 1 to 5% in the polar one's, 18 to 39% in the tetragonal one's and 7 to 43% in e33.", "In 5 doped zirconias, the standard deviation between two or three quasi-random arrangements was 0 to 1% in the monoclinic phase's mean static permittivity, 1 to 10% in the polar one's, 2 to 7% in the tetragonal one's and 3 to 32% in e33."], "doubts": ["Some of these results are doubtful; see the notes after them."], "phases": {"polar orthorhombic (Pca2₁)": {"mean_static_permittivity": {"r²SCAN+rVV10": 23.4, "r²SCAN": 24.1, "PBEsol": 24.8, "LDA": 23.4, "HSE06": 23.2}, "static_permittivity_11_22_33": {"r²SCAN+rVV10": [20.0, 25.4, 24.8], "r²SCAN": [20.4, 26.4, 25.6], "PBEsol": [21.3, 27.3, 25.8], "LDA": [20.2, 25.6, 24.4], "HSE06": [19.7, 25.3, 24.7]}, "mean_optical_permittivity": {"r²SCAN+rVV10": 5.13, "r²SCAN": 5.11, "PBEsol": 5.61, "LDA": 5.62, "HSE06": 4.77}, "e33_C_per_m2": {"r²SCAN+rVV10": -1.54, "r²SCAN": -1.36, "PBEsol": -1.48, "LDA": -1.71, "HSE06": -1.29}, "e31_C_per_m2": {"r²SCAN+rVV10": -1.56, "r²SCAN": -1.79, "PBEsol": -1.51, "LDA": -1.24, "HSE06": -1.84}, "e32_C_per_m2": {"r²SCAN+rVV10": -1.78, "r²SCAN": -1.76, "PBEsol": -1.74, "LDA": -1.75, "HSE06": -1.68}, "e15_C_per_m2": {"r²SCAN+rVV10": -0.23, "r²SCAN": -0.28, "PBEsol": -0.22, "LDA": -0.16, "HSE06": -0.3}, "e24_C_per_m2": {"r²SCAN+rVV10": 0.67, "r²SCAN": 0.66, "PBEsol": 0.71, "LDA": 0.73, "HSE06": 0.58}, "d33_pm_per_V": {"r²SCAN+rVV10": -2.6, "r²SCAN": -1.8, "PBEsol": -2.5, "LDA": -3.5, "HSE06": -1.6}, "d31_pm_per_V": {"r²SCAN+rVV10": -2.3, "r²SCAN": -3.6, "PBEsol": -2.3, "LDA": -0.8, "HSE06": -4.0}, "d32_pm_per_V": {"r²SCAN+rVV10": -3.2, "r²SCAN": -2.9, "PBEsol": -3.3, "LDA": -3.3, "HSE06": -2.6}, "d15_pm_per_V": {"r²SCAN+rVV10": -2.6, "r²SCAN": -3.5, "PBEsol": -2.8, "LDA": -1.7, "HSE06": -3.7}, "d24_pm_per_V": {"r²SCAN+rVV10": 7.7, "r²SCAN": 7.8, "PBEsol": 8.8, "LDA": 8.6, "HSE06": 6.6}, "d33f_pm_per_V": {"r²SCAN+rVV10": -4.35, "r²SCAN": -3.81, "PBEsol": -4.36, "LDA": -4.92, "HSE06": -3.5}, "C11_C22_C33_GPa": {"r²SCAN+rVV10": [361, 364, 352], "r²SCAN": [340, 364, 356], "PBEsol": [348, 349, 338], "LDA": [382, 365, 347], "HSE06": [336, 375, 367]}, "C23_C13_C12_GPa": {"r²SCAN+rVV10": [120, 108, 141], "r²SCAN": [120, 100, 131], "PBEsol": [117, 107, 138], "LDA": [123, 122, 155], "HSE06": [122, 98, 130]}, "C44_C55_C66_GPa": {"r²SCAN+rVV10": [87, 86, 118], "r²SCAN": [85, 81, 113], "PBEsol": [81, 81, 112], "LDA": [85, 89, 121], "HSE06": [88, 80, 113]}, "Hill_bulk_and_shear_moduli_GPa": {"r²SCAN+rVV10": [201, 104], "r²SCAN": [196, 101], "PBEsol": [195, 98], "LDA": [210, 104], "HSE06": [197, 103]}, "gap_eV": {"r²SCAN+rVV10": 2.22, "r²SCAN": 2.2, "PBEsol": 1.89, "LDA": 1.86, "HSE06": 2.74}, "lattice_constants_A": {"r²SCAN+rVV10": [5.259, 5.034, 5.074], "r²SCAN": [5.275, 5.046, 5.09], "PBEsol": [5.249, 5.028, 5.067], "LDA": [5.204, 4.99, 5.023], "HSE06": [5.265, 5.041, 5.084]}, "what_explains_them_in_r²SCAN+rVV10": {"volume_per_cation_site_A3": 33.58, "density_g_per_cm3": 8.038, "by_element": {"Ge": {"coordination": 1.8, "bond_A": 2.027, "bader_charge_e": 0.36, "mean_born_charge_e": 1.13, "shift_against_O_pm_per_MV_per_cm": 0.12, "shift_against_O_pm_per_percent_of_strain": -2.88}, "Hf": {"coordination": 6.6, "bond_A": 2.126, "bader_charge_e": 2.72, "mean_born_charge_e": 5.26, "shift_against_O_pm_per_MV_per_cm": 0.76, "shift_against_O_pm_per_percent_of_strain": -1.06}, "Zr": {"coordination": 6.5, "bond_A": 2.138, "bader_charge_e": 2.67, "mean_born_charge_e": 5.36, "shift_against_O_pm_per_MV_per_cm": 0.86, "shift_against_O_pm_per_percent_of_strain": -1.19}, "O": {"coordination": 3.4, "bond_A": 2.13, "bader_charge_e": -1.35, "mean_born_charge_e": -2.67}}, "largest_shear_stress_that_the_held_shape_leaves_GPa": 0.7, "anions'_mean_polar_shift_A": 0.262, "vacancies'_and_guest_anions'_sites": [{"what": "anion vacancy", "bonded_sites": ["Ge", "Hf", "Zr", "Zr"], "nearest_dopant_A": 2.1, "nearest_vacancy_A": 3.4}, {"what": "anion vacancy", "bonded_sites": ["Ge", "Hf", "Zr"], "nearest_dopant_A": 2.0, "nearest_vacancy_A": 3.4}], "effective_polar_frequency_per_cm": 307, "ions'_part_of_the_permittivity_33": {"linear": 19.7, "between fields of ±1 MV/cm": 19.7}, "with_the_ions_clamped": {"e33_C_per_m2": 0.64, "C33_GPa": 421}, "ions'_part_of_e33_C_per_m2": {"linear": -2.18, "between strains of ±0.5%": -2.18}}}, "tetragonal (P4₂/nmc)": {"mean_static_permittivity": {"r²SCAN+rVV10": 58.8, "r²SCAN": 44.3, "PBEsol": 94.3, "LDA": 43.7, "HSE06": 42.3}, "static_permittivity's_principal_values": {"r²SCAN+rVV10": [19.4, 69.9, 87.0], "r²SCAN": [19.5, 50.0, 63.5], "PBEsol": [20.5, 80.2, 182.1], "LDA": [21.3, 51.4, 58.6], "HSE06": [19.7, 45.1, 62.2]}, "mean_optical_permittivity": {"r²SCAN+rVV10": 5.31, "r²SCAN": 5.23, "PBEsol": 5.82, "LDA": 5.87, "HSE06": 4.88}, "Hill_bulk_and_shear_moduli_GPa": {"r²SCAN+rVV10": [172, 43]}, "gap_eV": {"r²SCAN+rVV10": 1.78, "r²SCAN": 1.83, "PBEsol": 1.48, "LDA": 1.34, "HSE06": 2.4}, "lattice_constants_A": {"r²SCAN+rVV10": [5.189, 5.066, 5.063], "r²SCAN": [5.223, 5.081, 5.078], "PBEsol": [5.171, 5.06, 5.057], "LDA": [5.099, 5.021, 5.018], "HSE06": [5.207, 5.072, 5.071]}, "share_of_Hf_and_Zr_with_eight_bonds_of_those_that_vacancies_allow": {"r²SCAN+rVV10": 0.9, "r²SCAN": 0.69, "PBEsol": 0.99, "LDA": 1.0, "HSE06": 0.69}, "what_explains_them_in_r²SCAN+rVV10": {"volume_per_cation_site_A3": 33.27, "density_g_per_cm3": 8.112, "by_element": {"Ge": {"coordination": 2.4, "bond_A": 2.085, "bader_charge_e": 0.42, "mean_born_charge_e": 1.32, "shift_against_O_pm_per_MV_per_cm": 4.94}, "Hf": {"coordination": 6.4, "bond_A": 2.126, "bader_charge_e": 2.73, "mean_born_charge_e": 5.34, "shift_against_O_pm_per_MV_per_cm": 3.38}, "Zr": {"coordination": 6.5, "bond_A": 2.148, "bader_charge_e": 2.68, "mean_born_charge_e": 5.45, "shift_against_O_pm_per_MV_per_cm": 3.48}, "O": {"coordination": 3.3, "bond_A": 2.139, "bader_charge_e": -1.36, "mean_born_charge_e": -2.72}}, "largest_shear_stress_that_the_held_shape_leaves_GPa": 0.7, "anions'_mean_tetragonal_shift_along_a_b_c_A": [0.27, 0.04, 0.02], "vacancies'_and_guest_anions'_sites": [{"what": "anion vacancy", "bonded_sites": ["Ge", "Hf", "Zr", "Zr"], "nearest_dopant_A": 2.1, "nearest_vacancy_A": 3.6}, {"what": "anion vacancy", "bonded_sites": ["Ge", "Hf", "Hf", "Zr"], "nearest_dopant_A": 2.1, "nearest_vacancy_A": 3.6}], "effective_polar_frequency_per_cm": 182, "ions'_part_of_the_permittivity_33": {"linear": 67.5, "between fields of ±1 MV/cm": 82.2}}}, "monoclinic (P2₁/c)": {"mean_static_permittivity": {"r²SCAN+rVV10": 18.6, "r²SCAN": 19.0, "PBEsol": 19.6, "LDA": 18.7, "HSE06": 18.4}, "static_permittivity's_principal_values": {"r²SCAN+rVV10": [15.3, 19.2, 21.3], "r²SCAN": [15.7, 19.6, 21.8], "PBEsol": [16.1, 20.1, 22.6], "LDA": [15.3, 19.2, 21.6], "HSE06": [15.4, 18.7, 21.0]}, "mean_optical_permittivity": {"r²SCAN+rVV10": 4.89, "r²SCAN": 4.85, "PBEsol": 5.31, "LDA": 5.33, "HSE06": 4.52}, "Hill_bulk_and_shear_moduli_GPa": {"r²SCAN+rVV10": [188, 91]}, "gap_eV": {"r²SCAN+rVV10": 2.07, "r²SCAN": 2.17, "PBEsol": 1.82, "LDA": 1.7, "HSE06": 2.86}, "lattice_constants_A": {"r²SCAN+rVV10": [5.304, 5.116, 5.187], "r²SCAN": [5.329, 5.136, 5.19], "PBEsol": [5.301, 5.115, 5.179], "LDA": [5.25, 5.071, 5.143], "HSE06": [5.325, 5.138, 5.176]}, "what_explains_them_in_r²SCAN+rVV10": {"angles_deg": [90.0, 90.0, 99.3], "volume_per_cation_site_A3": 34.72, "density_g_per_cm3": 7.775, "by_element": {"Ge": {"coordination": 1.0, "bond_A": 1.907, "bader_charge_e": 0.25, "mean_born_charge_e": 1.0, "shift_against_O_pm_per_MV_per_cm": 0.44}, "Hf": {"coordination": 6.6, "bond_A": 2.123, "bader_charge_e": 2.71, "mean_born_charge_e": 5.17, "shift_against_O_pm_per_MV_per_cm": 0.51}, "Zr": {"coordination": 6.5, "bond_A": 2.135, "bader_charge_e": 2.67, "mean_born_charge_e": 5.27, "shift_against_O_pm_per_MV_per_cm": 0.55}, "O": {"coordination": 3.4, "bond_A": 2.129, "bader_charge_e": -1.35, "mean_born_charge_e": -2.63}}, "largest_shear_stress_that_the_held_shape_leaves_GPa": 0.3, "vacancies'_and_guest_anions'_sites": [{"what": "anion vacancy", "bonded_sites": ["Ge", "Hf", "Zr"], "nearest_dopant_A": 2.0, "nearest_vacancy_A": 2.8}, {"what": "anion vacancy", "bonded_sites": ["Ge", "Hf", "Zr"], "nearest_dopant_A": 2.1, "nearest_vacancy_A": 2.8}], "effective_polar_frequency_per_cm": 347, "ions'_part_of_the_permittivity_33": {"linear": 14.2, "between fields of ±1 MV/cm": 14.2}}}}, "changes": {"from": "Hf0.5Zr0.5O2 with Ge on 3.12% of the cation sites, stress-free", "the polar phase's mean static permittivity": {"r²SCAN+rVV10": 0.2, "r²SCAN": 0.0, "PBEsol": 0.3, "LDA": 0.4, "HSE06": -0.1, "methods_agree_on_the_sign": "too close to tell"}, "the polar phase's e33, in C/m²": {"r²SCAN+rVV10": 0.05, "r²SCAN": 0.11, "PBEsol": 0.03, "LDA": -0.04, "HSE06": 0.18, "methods_agree_on_the_sign": "no"}, "the polar phase's d33 with its plane clamped, in pm/V": {"r²SCAN+rVV10": -0.27, "r²SCAN": -0.05, "PBEsol": -0.34, "LDA": -0.62, "HSE06": 0.15, "methods_agree_on_the_sign": "no"}, "the tetragonal phase's mean static permittivity": {"r²SCAN+rVV10": 8.8, "r²SCAN": -19.8, "PBEsol": 43.0, "LDA": 5.7, "HSE06": -11.6, "methods_agree_on_the_sign": "no"}, "the monoclinic phase's mean static permittivity": {"r²SCAN+rVV10": 0.0, "r²SCAN": 0.0, "PBEsol": 0.1, "LDA": 0.2, "HSE06": 0.1, "methods_agree_on_the_sign": "too close to tell"}}, "r²SCAN+rVV10_structure_of_the_polar_phase": {"cell_A": [[10.518, 0.0, 0.0], [0.0, 10.067, 0.0], [0.0, 0.0, 10.148]], "fractional_positions": {"Ge": "0.0490 0.0293 0.9439", "Hf": "0.9789 0.9898 0.5065; 0.0121 0.7613 0.2500; 0.9795 0.4961 0.5000; 0.0125 0.2656 0.7443; 0.7317 0.7586 0.5009; 0.7294 0.2547 0.4998; 0.5153 0.7558 0.7507; 0.5139 0.7567 0.2525; 0.4865 0.4894 0.0028; 0.4812 0.4907 0.5002; 0.5159 0.2594 0.7499; 0.2612 0.9860 0.2539; 0.2348 0.7520 0.0093; 0.2283 0.7587 0.5041; 0.2433 0.2612 0.9965", "Zr": "0.0050 0.7583 0.7569; 0.9815 0.4852 0.0018; 0.0072 0.2583 0.2626; 0.7647 0.9871 0.7548; 0.7697 0.9869 0.2445; 0.7353 0.7596 0.0046; 0.7621 0.4891 0.7520; 0.7621 0.4917 0.2495; 0.7338 0.2505 0.0029; 0.4805 0.9886 0.0033; 0.4847 0.9886 0.4988; 0.5140 0.2550 0.2522; 0.2710 0.9904 0.7471; 0.2628 0.4980 0.7514; 0.2607 0.4900 0.2521; 0.2314 0.2574 0.4999", "O": "0.8618 0.8481 0.8724; 0.8788 0.8524 0.6251; 0.8675 0.8543 0.3814; 0.8682 0.8326 0.1365; 0.9331 0.5822 0.8186; 0.8135 0.5894 0.5695; 0.9314 0.5879 0.3196; 0.8113 0.5786 0.0628; 0.8669 0.3468 0.8737; 0.8814 0.3558 0.6228; 0.8618 0.3543 0.3770; 0.8852 0.3492 0.1269; 0.9393 0.0850 0.7998; 0.8120 0.0882 0.5696; 0.9324 0.0875 0.3259; 0.8098 0.0911 0.0774; 0.6100 0.8908 0.8771; 0.6318 0.8918 0.6272; 0.6141 0.8891 0.3766; 0.6265 0.8941 0.1267; 0.6794 0.6571 0.8178; 0.5636 0.6576 0.5715; 0.6807 0.6576 0.3225; 0.5649 0.6555 0.0756; 0.6128 0.3941 0.8750; 0.6312 0.3918 0.6249; 0.6124 0.3930 0.3770; 0.6319 0.3900 0.1263; 0.6812 0.1580 0.8198; 0.5618 0.1593 0.5713; 0.6792 0.1563 0.3238; 0.5577 0.1593 0.0692; 0.3568 0.8561 0.8781; 0.3824 0.8536 0.6262; 0.3628 0.8507 0.3774; 0.3836 0.8522 0.1273; 0.4286 0.5926 0.8260; 0.3147 0.5916 0.5730; 0.4298 0.5871 0.3210; 0.3145 0.5845 0.0721; 0.3660 0.3562 0.8737; 0.3814 0.3568 0.6266; 0.3621 0.3547 0.3750; 0.3834 0.3543 0.1236; 0.4302 0.0935 0.8218; 0.3139 0.0881 0.5677; 0.4298 0.0853 0.3185; 0.3027 0.0868 0.0708; 0.1279 0.8935 0.6380; 0.1143 0.8950 0.3838; 0.1427 0.8743 0.1373; 0.1772 0.6713 0.8263; 0.0637 0.6593 0.5747; 0.1799 0.6552 0.3292; 0.0678 0.6469 0.0772; 0.1188 0.3933 0.8751; 0.1312 0.3953 0.6257; 0.1110 0.3938 0.3771; 0.1315 0.3679 0.1250; 0.1769 0.1537 0.8253; 0.0642 0.1621 0.5672; 0.1784 0.1578 0.3157"}}, "notes_on_the_results": {"doubts": ["In r²SCAN and HSE06 the tetragonal cell has distorted with the cell's own period, and only 69% of the Hf and Zr that could have eight bonds keep them. That can halve its permittivity. The other methods are in a less distorted form.", "The tetragonal phase's ions don't respond linearly to fields of ±1 MV/cm in r²SCAN+rVV10, so its linear values may hold only for much smaller ones.", "The methods disagree widely on the tetragonal phase's mean static permittivity: from 42.3 to 94.3."]}, "run_times": ["one phase's search with PET-MAD, and its r²SCAN+rVV10 relaxations in our DFT code, 3 runs (96 atoms): 164 to 242 s each on 4 vCPUs (AMD EPYC).", "one phase's search with PET-MAD, and its r²SCAN+rVV10 relaxations in our DFT code, 3 runs (96 atoms): 207 to 295 s each on 8 vCPUs (AMD EPYC).", "r²SCAN+rVV10 single points in our DFT code with a vacancy on each distinct site, and relaxations with steps from PET-MAD, 6 runs (94 to 95 atoms): 2,273 to 2,742 s each on 8 vCPUs (AMD EPYC).", "r²SCAN+rVV10 relaxations and responses to fields and strains, for 3 phases, in our DFT code (94 atoms): 236 s on one H200.", "the phases relaxed again in r²SCAN, in our DFT code, with steps from PET-MAD (94 atoms): 538 s on 8 vCPUs (AMD EPYC).", "r²SCAN relaxations and responses to fields and strains, for 3 phases, in our DFT code (94 atoms): 121 s on one H200.", "the phases relaxed again in PBEsol, in our DFT code, with steps from PET-MAD (94 atoms): 315 s on 8 vCPUs (AMD EPYC).", "PBEsol relaxations and responses to fields and strains, for 3 phases, in our DFT code (94 atoms): 122 s on one H200.", "the phases relaxed again in LDA, in our DFT code, with steps from PET-MAD (94 atoms): 354 s on 8 vCPUs (AMD EPYC).", "LDA relaxations and responses to fields and strains, for 3 phases, in our DFT code (94 atoms): 85 s on one H200.", "HSE06 relaxations and responses to fields and strains, for 3 phases, in our DFT code (94 atoms): 503 s on one H200."]}